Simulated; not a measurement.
{"formula": "ZrNb5Ru6", "space_group": "P2/m", "property": "Mössbauer parameters", "of": {"nucleus": "99Ru"}, "method": {"name": "r²SCAN", "program": "dft", "known_error": "In our tests its isomer shifts missed 11 measured ones by 0.06 mm/s on average, of a range of 1.9."}, "notes": ["The parameters are for atoms at rest. Velocities are for the γ ray of 89.4 keV. The coupling is eQVzz, for the excited level's tabulated quadrupole moment Q of +231 mb (Stone, IAEA, INDC(NDS)-0833, 2021). A site's number counts its element's sites in the structure's order.", "The hyperfine field rests on the calculated magnetic order, leaves out its orbital and dipolar parts, which can be as large, and isn't given as a value. In our tests on two oxides, with parallel spins, it was 0.9 and 2.9 times the measured one.", "The isomer shift is against Ru metal, from the density at the nucleus by a straight line that is fitted to the measured shifts of 11 sites. Four of those are complex ions, which we calculated in salts of our own choice. We haven't compared this nucleus's calculated couplings with measured ones.", "The gradients are those of the magnetic state, whose order, uneven filling of the orbitals or slight distortion can give a site a gradient or an asymmetry that the structure's symmetry forbids."], "caution": "The crystal's structure or ground state is in some doubt; see the notes after the results.", "values": {"sites": {"Ru1": {"isomer_shift_mm_per_s": -0.04, "quadrupole_coupling_mm_per_s": 0.39, "Vzz_1e21_V_per_m2": 5.05, "asymmetry": 0.37, "Vzz_axis": "at 37° to its shortest bond (to Nb)", "contact_hyperfine_field_T": null}, "Ru2": {"isomer_shift_mm_per_s": 0.04, "quadrupole_coupling_mm_per_s": 0.25, "Vzz_1e21_V_per_m2": 3.24, "asymmetry": 0.75, "Vzz_axis": "at 67° to its shortest bond (to Nb)", "contact_hyperfine_field_T": null}}, "mean_isomer_shift_mm_per_s": 0.01}, "structure": {"cell": {"a": 4.513, "b": 6.209, "c": 7.058, "beta": 103.7}, "sites": [["Zr", "1a", 0, 0, 0], ["Nb", "1b", 0, 0.5, 0], ["Nb", "2m", 0.3596, 0, 0.6506], ["Nb", "2n", 0.3596, 0.5, 0.6525], ["Ru", "2j", 0.5, 0.2559, 0], ["Ru", "4o", 0.1224, 0.2533, 0.3166]], "relaxed_in": "r²SCAN", "starting_structure": "a calculated one from the Alexandria database"}, "ground_state": {"method": "r²SCAN", "program": "dft", "energy_above_hull_meV_per_atom": 47, "magnetic_order": "antiferromagnetic"}, "notes_on_the_results": {"notes": ["At Ru1 the calculation gives a contact hyperfine field of size 0.7 T.", "At Ru2 the calculation gives a contact hyperfine field of size 1.8 T.", "By Löwdin's projections, Ru1's d orbitals hold 7.34 electrons, and dxy + dx²−y² − (dxz + dyz)/2 − dz² is +0.03, with z along the axis of Vzz; Ru2's d orbitals hold 7.33 electrons, and dxy + dx²−y² − (dxz + dyz)/2 − dz² is +0.05, with z along the axis of Vzz. These counts move charge from anions to cations, so they compare only between sites with like neighbours, and to about 0.03 electron. A positive imbalance makes Vzz more positive, but uneven p orbitals, which aren't counted, often outweigh it.", "The remaining notes are on the crystal's structure and ground state.", "DFT often gives a metal weak moments that the real one lacks, so this one's may not be real."]}, "run_times": {"this_property": ["r²SCAN single point with electric field gradients, 2 runs (24 atoms, spin-polarised): 3.2 min (240 k-points) and 4.5 min (480 k-points) on 16 vCPUs (Intel Xeon).", "r²SCAN single point (24 atoms, 240 k-points, spin-polarised): 3.5 min on 16 vCPUs (Intel Xeon).", "Together these used 3.0 vCPU-hours."]}}